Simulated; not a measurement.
{"formula": "CdCr2Se4", "space_group": "Fd-3m", "property": "lattice thermal conductivity", "of": {"temperature_K": 600}, "method": {"name": "the phonons' Boltzmann equation with three-phonon, four-phonon and isotope scattering but none by spins, and wave-like tunnelling between branches, on forces from r²SCAN", "program": "The DFT code, phono3py 4.13 and FourPhonon 1.3, with our own scripts for the force constants", "known_error": "In our test of r²SCAN near 300 K on 44 crystals that are bonded in three dimensions, it lay typically 13% above single crystals' measured values and 50% above polycrystals', and one in ten was off by a factor of 2. None of those was a metal or a magnet, or held hydrogen."}, "notes": ["The conductivity is a mean over directions, for the perfect lattice as it is at 0 K, whether or not that survives to this temperature.", "The force constants were fitted to the forces in 44 randomly displaced supercells, with Born charges found by perturbation theory with PBEsol+U, on the crystal as relaxed in that, with a U of 2.8 eV on Cr.", "The forces are those of the ferromagnetic state that was calculated, at 0 K. Heat that the spins carry is left out, and so is their scattering of phonons. That scattering would lower the lattice's part, above all where the spins are disordered. In our test at 300 K, MnF₂, MnO and MnTe, and NiO and Fe₂O₃ with a U, came out at 0.7 to 1.4 times their measured conductivities, but Cr₂O₃ at 3.4 times.", "The strongest bonds set the cubic forces' share, which says little of a loosely held atom.", "The carriers' medians are weighted by the heat that each mode carries, and that of the free path needn't be the product of the other two. These medians follow whichever modes still carry the heat, so more scattering can raise them.", "Branches are counted from the lowest at each wavevector.", "The phonons' mesh has 729 wavevectors, and a listed mode's share of the heat is that of all its equivalent wavevectors together. The modes nearest Γ also stand for the longer waves that the mesh misses, so their shares, and those of the lowest frequencies, depend on the mesh.", "Tunnelling between branches is in the conductivity, and is left out of the shares of the heat and of the medians.", "The heat capacity and the diffusivity too are the vibrations' alone.", "Wavevectors q are in the reciprocal axes of the conventional cell.", "The remaining notes are on the crystal's structure and ground state.", "r²SCAN can choose the wrong magnetic order, or give one to a crystal that really has none."], "caution": "The crystal's structure or ground state is in some doubt; see the notes after the results.", "values": {"conductivity_W_per_m_K": 3.9, "isotopically_pure_conductivity_W_per_m_K": 4.0, "conductivity_in_100_nm_grains_W_per_m_K": 2.4, "frequency_below_which_heat_is_carried_in_100_nm_grains_cm-1": {"50%": 49, "90%": 128}, "percent_of_heat_by_the_lowest_three_branches_in_100_nm_grains": 69, "lattice_thermal_diffusivity_mm2_per_s": 2.2, "isochoric_heat_capacity_MJ_per_m3_K": 1.81, "heat_carriers": {"median_free_path_nm": 65, "median_speed_km_per_s": 2.2, "median_lifetime_ps": 21, "percent_of_heat_capacity_that_carries_half_the_heat": 0.64}, "frequency_below_which_heat_is_carried_cm-1": {"50%": 39, "90%": 108}, "percent_of_heat_by_frequency_cm-1": {"0 to 20": 17, "20 to 40": 32, "40 to 60": 27, "60 to 80": 6, "80 to 100": 4, "100 to 120": 4, "120 to 140": 5, "over 140": 4}, "percent_of_heat_by_branch": {"1": 24, "2": 30, "3": 27, "4": 1, "5": 1, "6": 0, "7 to 42": 16}, "modes_that_carry_the_most_heat": [{"branch": 3, "at": "q = (1/9, 1/9, 1/9)", "equivalent_wavevectors": 8, "frequency_cm-1": 28, "speed_km_per_s": 4.6, "lifetime_ps": 58, "percent_of_heat": 8.6}, {"branch": 3, "at": "q = (1/3, 1/9, 1/9)", "equivalent_wavevectors": 24, "frequency_cm-1": 49, "speed_km_per_s": 4.1, "lifetime_ps": 20, "percent_of_heat": 5.0}, {"branch": 2, "at": "q = (2/9, 0, 0)", "equivalent_wavevectors": 6, "frequency_cm-1": 17, "speed_km_per_s": 2.5, "lifetime_ps": 140, "percent_of_heat": 4.2}, {"branch": 1, "at": "q = (2/9, 0, 0)", "equivalent_wavevectors": 6, "frequency_cm-1": 17, "speed_km_per_s": 2.5, "lifetime_ps": 140, "percent_of_heat": 4.2}, {"branch": 1, "at": "q = (1/9, 1/9, 1/9)", "equivalent_wavevectors": 8, "frequency_cm-1": 12, "speed_km_per_s": 2.0, "lifetime_ps": 130, "percent_of_heat": 3.8}, {"branch": 2, "at": "q = (1/9, 1/9, 1/9)", "equivalent_wavevectors": 8, "frequency_cm-1": 12, "speed_km_per_s": 2.0, "lifetime_ps": 130, "percent_of_heat": 3.8}, {"branch": 3, "at": "q = (2/9, 2/9, 0)", "equivalent_wavevectors": 12, "frequency_cm-1": 43, "speed_km_per_s": 4.2, "lifetime_ps": 24, "percent_of_heat": 3.4}, {"branch": 3, "at": "q = (2/9, 0, 0)", "equivalent_wavevectors": 6, "frequency_cm-1": 29, "speed_km_per_s": 4.1, "lifetime_ps": 41, "percent_of_heat": 3.4}], "heat_capacity_weighted_anharmonic_linewidth_percent_of_frequency": 1.8, "cubic_forces_at_classical_thermal_displacements_percent_of_harmonic": 24, "four_phonon_percent_of_heat_carrying_phonons_scattering": 12, "tunnelling_percent_of_conductivity": 6}, "structure": {"origin_choice": 2, "cell": {"a": 10.81}, "sites": [["Cd", "8a", 0.125, 0.125, 0.125], ["Cr", "16d", 0.5, 0.5, 0.5], ["Se", "32e", 0.2646, 0.2646, 0.2646]], "relaxed_in": "r²SCAN", "starting_structure": "a measured one from the Crystallography Open Database"}, "ground_state": {"method": "r²SCAN", "program": "dft", "energy_above_hull_meV_per_atom": 0, "magnetic_order": "ferromagnetic"}, "notes_on_the_results": {"notes": ["The conductivity would be 14% higher without four-phonon scattering, and 1% lower in the relaxation-time approximation.", "Our own correction for the longest sound waves, which phono3py's mesh samples poorly, gives 13% of the conductivity.", "The grains' walls are taken to scatter every phonon. The conductivity in grains includes 0.23 W/(m K) of tunnelling, which was calculated again with the walls' scattering added to the modes' widths.", "Tunnelling isn't calculated again for the mean values without four-phonon scattering and with one isotope of each element, but is held at 0.25 W/(m K).", "By the fitted force constants, the lowest optical mode at Γ is 80 cm⁻¹, with 49% of its kinetic energy on Cd, 39% on Se and 12% on Cr; and the lowest mode of the waves that double the cell, at L, is 44 cm⁻¹, moving the atoms mostly across the wavevector, with 60% of its kinetic energy on Se, 21% on Cd and 19% on Cr. A mode can be low because its atoms are heavy, so these shares needn't show which atom is held most loosely.", "A separate calculation of its harmonic spectrum, by frozen waves, found no imaginary mode at its own wavevectors.", "The remaining notes are on the crystal's structure and ground state.", "Without a U, the gap in r²SCAN of a compound with moments on an open d shell can be several times too narrow."]}, "run_times": {"this_property": ["Drawing of randomly displaced supercells: 1 s on 4 vCPUs (AMD EPYC).", "r²SCAN single point, 48 runs (spin-polarised): from 19 s (42 atoms, 9 k-points) to 94 s (70 atoms, 12 k-points) on 16 vCPUs (AMD EPYC), summing to 40 min.", "PBEsol+U single point, 14 runs (14 atoms, spin-polarised): from 6 s (16 k-points, light settings) to 21 s (3×3×3 k-mesh) on 4 vCPUs (AMD EPYC), summing to 2.8 min.", "PBEsol+U search for the lowest filling of the orbitals, 2 runs (14 atoms, 2×2×2 k-mesh, spin-polarised, light settings): 7 s each on 4 vCPUs (AMD EPYC).", "PBEsol+U relaxation (14 atoms, 4×4×4 k-mesh, spin-polarised, 5 steps): 23 s on 4 vCPUs (AMD EPYC).", "PBEsol+U single point with band energies, 2 runs (14 atoms, 5×5×5 k-mesh, spin-polarised): 28 s (bands at 33 k-points) and 30 s (bands at 19 k-points) on 4 vCPUs (AMD EPYC).", "PBEsol+U DFPT permittivity and Born charges with their ground state (14 atoms, 5×5×5 k-mesh, further k-points of its own for the field's response, spin-polarised): 54 s on 16 vCPUs (AMD EPYC).", "phono3py and FourPhonon, phonon Boltzmann transport with three-phonon scattering and randomly sampled four-phonon processes, after a fit of force constants to given forces (14 atoms, 729 three-phonon q-points): 1.7 min on 16 vCPUs (AMD EPYC).", "Together these used 12 vCPU-hours."]}}